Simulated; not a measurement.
{"formula": "CrO2F2", "space_group": "P2_1/c", "property": "infrared spectrum", "method": {"name": "r²SCAN+rVV10, from the harmonic vibrations at Γ and the Born charges, with the response to a field in r²SCAN", "program": "dft", "known_error": "In our tests of r²SCAN on 200 measured infrared and Raman lines of 41 crystals, half of the frequencies were within 1.6% and nine in ten within 7%, soft ones worst, but no intensity was compared with a measurement."}, "notes": ["By symmetry, the optical modes are 15Ag + 15Bg, seen in Raman spectra alone; and 14Au + 13Bu, seen in infrared spectra alone.", "The lines are at their harmonic, transverse frequencies. Stability away from Γ wasn't calculated. Intensities are areas, averaged over directions and for a mole of the formula as it's written. A relative one has the largest as 100, and is null where symmetry forbids the line. Brackets give the direction of the field that is absorbed. Only the main shares of the kinetic energy are given. A line with no motion named may still stretch bonds.", "The remaining notes are on the crystal's structure and ground state.", "In a chromate or an alkali metal's vanadate, the gap in r²SCAN+rVV10 can be too wide, as four were by 15 to 23% in our tests."], "caution": "The crystal's structure or ground state is in some doubt; see the notes after the results.", "structure": {"cell": {"a": 5.717, "b": 4.853, "c": 8.823, "beta": 93.06}, "sites": [["Cr", "4e", 0.1924, 0.0574, 0.3749], ["O", "4e", 0.305, 0.1755, 0.9409], ["O", "4e", 0.3969, 0.6126, 0.8134], ["F", "4e", 0.0457, 0.1759, 0.2056], ["F", "4e", 0.1527, 0.6398, 0.0474]], "relaxed_in": "r²SCAN+rVV10", "starting_structure": "a measured one from the Crystallography Open Database"}, "values": {"infrared_active_lines": 27, "strongest_line_cm-1": 654, "its_intensity_km_per_mol": 315, "total_intensity_km_per_mol": 1427, "highest_polar_longitudinal_frequency_cm-1": 1113, "lines": [{"frequency_cm-1": 54, "symmetry": "Ag", "relative_intensity": null, "raman_active": true, "kinetic_energy": "O 49%, Cr 29%, F 22%", "motion": "shifts CrO₂ groups"}, {"frequency_cm-1": 73, "symmetry": "Bg", "relative_intensity": null, "raman_active": true, "kinetic_energy": "O 43%, F 32%, Cr 25%", "motion": "shifts CrO₂ groups"}, {"frequency_cm-1": 81, "symmetry": "Bu (⊥ b)", "relative_intensity": 4, "raman_active": false, "kinetic_energy": "Cr 46%, O 32%, F 21%", "motion": "shifts CrO₂ groups"}, {"frequency_cm-1": 86, "symmetry": "Bg", "relative_intensity": null, "raman_active": true, "kinetic_energy": "Cr 52%, O 33%, F 16%", "motion": "shifts CrO₂ groups"}, {"frequency_cm-1": 91, "symmetry": "Au (∥ b)", "relative_intensity": 0, "raman_active": false, "kinetic_energy": "O 41%, Cr 35%, F 24%", "motion": "shifts CrO₂ groups"}, {"frequency_cm-1": 97, "symmetry": "Ag", "relative_intensity": null, "raman_active": true, "kinetic_energy": "F 56%, O 36%"}, {"frequency_cm-1": 105, "symmetry": "Ag", "relative_intensity": null, "raman_active": true, "kinetic_energy": "F 38%, O 38%, Cr 24%"}, {"frequency_cm-1": 111, "symmetry": "Au (∥ b)", "relative_intensity": 1, "raman_active": false, "kinetic_energy": "O 41%, Cr 35%, F 24%", "motion": "shifts CrO₂ groups"}, {"frequency_cm-1": 131, "symmetry": "Bu (⊥ b)", "relative_intensity": 2, "raman_active": false, "kinetic_energy": "O 70%, F 29%", "motion": "turns CrO₂ groups"}, {"frequency_cm-1": 133, "symmetry": "Ag", "relative_intensity": null, "raman_active": true, "kinetic_energy": "Cr 37%, O 37%, F 26%", "motion": "shifts CrO₂ groups"}, {"frequency_cm-1": 135, "symmetry": "Bg", "relative_intensity": null, "raman_active": true, "kinetic_energy": "O 63%, F 19%, Cr 18%"}, {"frequency_cm-1": 137, "symmetry": "Au (∥ b)", "relative_intensity": 4, "raman_active": false, "kinetic_energy": "F 57%, O 37%"}, {"frequency_cm-1": 160, "symmetry": "Bg", "relative_intensity": null, "raman_active": true, "kinetic_energy": "O 48%, F 28%, Cr 25%"}, {"frequency_cm-1": 162, "symmetry": "Au (∥ b)", "relative_intensity": 0, "raman_active": false, "kinetic_energy": "O 61%, F 32%", "motion": "turns CrO₂ groups"}, {"frequency_cm-1": 176, "symmetry": "Bg", "relative_intensity": null, "raman_active": true, "kinetic_energy": "F 49%, O 43%"}, {"frequency_cm-1": 177, "symmetry": "Bu (⊥ b)", "relative_intensity": 6, "raman_active": false, "kinetic_energy": "F 49%, O 46%"}, {"frequency_cm-1": 182, "symmetry": "Ag", "relative_intensity": null, "raman_active": true, "kinetic_energy": "O 55%, Cr 26%, F 19%"}, {"frequency_cm-1": 201, "symmetry": "Au (∥ b)", "relative_intensity": 0, "raman_active": false, "kinetic_energy": "F 74%, O 16%"}, {"frequency_cm-1": 211, "symmetry": "Bu (⊥ b)", "relative_intensity": 2, "raman_active": false, "kinetic_energy": "F 53%, O 42%"}, {"frequency_cm-1": 236, "symmetry": "Ag", "relative_intensity": null, "raman_active": true, "kinetic_energy": "F 58%, O 27%, Cr 15%"}, {"frequency_cm-1": 236, "symmetry": "Bg", "relative_intensity": null, "raman_active": true, "kinetic_energy": "F 70%, Cr 24%"}, {"frequency_cm-1": 249, "symmetry": "Ag", "relative_intensity": null, "raman_active": true, "kinetic_energy": "F 68%, Cr 18%"}, {"frequency_cm-1": 260, "symmetry": "Au (∥ b)", "relative_intensity": 6, "raman_active": false, "kinetic_energy": "F 66%, O 25%"}, {"frequency_cm-1": 260, "symmetry": "Bg", "relative_intensity": null, "raman_active": true, "kinetic_energy": "O 52%, F 40%"}, {"frequency_cm-1": 286, "symmetry": "Au (∥ b)", "relative_intensity": 3, "raman_active": false, "kinetic_energy": "F 53%, O 27%, Cr 20%"}, {"frequency_cm-1": 288, "symmetry": "Bu (⊥ b)", "relative_intensity": 24, "raman_active": false, "kinetic_energy": "F 54%, O 33%"}, {"frequency_cm-1": 294, "symmetry": "Ag", "relative_intensity": null, "raman_active": true, "kinetic_energy": "O 51%, F 47%"}, {"frequency_cm-1": 317, "symmetry": "Au (∥ b)", "relative_intensity": 0, "raman_active": false, "kinetic_energy": "F 50%, O 47%"}, {"frequency_cm-1": 323, "symmetry": "Bu (⊥ b)", "relative_intensity": 6, "raman_active": false, "kinetic_energy": "F 69%, O 22%"}, {"frequency_cm-1": 350, "symmetry": "Bg", "relative_intensity": null, "raman_active": true, "kinetic_energy": "F 69%, O 24%"}, {"frequency_cm-1": 350, "symmetry": "Bu (⊥ b)", "relative_intensity": 1, "raman_active": false, "kinetic_energy": "F 50%, O 42%"}, {"frequency_cm-1": 357, "symmetry": "Ag", "relative_intensity": null, "raman_active": true, "kinetic_energy": "O 48%, Cr 30%, F 22%", "motion": "turns CrO₂ groups"}, {"frequency_cm-1": 358, "symmetry": "Au (∥ b)", "relative_intensity": 1, "raman_active": false, "kinetic_energy": "O 45%, F 38%, Cr 17%", "motion": "turns CrO₂ groups"}, {"frequency_cm-1": 359, "symmetry": "Bu (⊥ b)", "relative_intensity": 5, "raman_active": false, "kinetic_energy": "F 57%, O 28%"}, {"frequency_cm-1": 363, "symmetry": "Bg", "relative_intensity": null, "raman_active": true, "kinetic_energy": "O 48%, F 34%, Cr 19%", "motion": "turns CrO₂ groups"}, {"frequency_cm-1": 408, "symmetry": "Ag", "relative_intensity": null, "raman_active": true, "kinetic_energy": "F 83%, O 15%"}, {"frequency_cm-1": 412, "symmetry": "Bg", "relative_intensity": null, "raman_active": true, "kinetic_energy": "F 84%"}, {"frequency_cm-1": 450, "symmetry": "Ag", "relative_intensity": null, "raman_active": true, "kinetic_energy": "O 68%, F 22%", "motion": "bends CrO₂ groups"}, {"frequency_cm-1": 456, "symmetry": "Au (∥ b)", "relative_intensity": 1, "raman_active": false, "kinetic_energy": "O 75%", "motion": "bends CrO₂ groups"}, {"frequency_cm-1": 465, "symmetry": "Bu (⊥ b)", "relative_intensity": 0, "raman_active": false, "kinetic_energy": "O 75%", "motion": "bends CrO₂ groups"}, {"frequency_cm-1": 468, "symmetry": "Bg", "relative_intensity": null, "raman_active": true, "kinetic_energy": "O 71%, F 15%", "motion": "bends CrO₂ groups"}, {"frequency_cm-1": 584, "symmetry": "Ag", "relative_intensity": null, "raman_active": true, "kinetic_energy": "F 73%, Cr 17%", "motion": "stretches Cr–F"}, {"frequency_cm-1": 587, "symmetry": "Bu (⊥ b)", "relative_intensity": 78, "raman_active": false, "kinetic_energy": "F 72%, Cr 24%", "motion": "stretches Cr–F"}, {"frequency_cm-1": 591, "symmetry": "Bg", "relative_intensity": null, "raman_active": true, "kinetic_energy": "F 77%, Cr 17%", "motion": "stretches Cr–F"}, {"frequency_cm-1": 601, "symmetry": "Au (∥ b)", "relative_intensity": 3, "raman_active": false, "kinetic_energy": "F 80%", "motion": "stretches Cr–F"}, {"frequency_cm-1": 649, "symmetry": "Ag", "relative_intensity": null, "raman_active": true, "kinetic_energy": "F 65%, Cr 33%", "motion": "stretches Cr–F"}, {"frequency_cm-1": 654, "symmetry": "Bu (⊥ b)", "relative_intensity": 100, "raman_active": false, "kinetic_energy": "F 72%, Cr 26%", "motion": "stretches Cr–F"}, {"frequency_cm-1": 671, "symmetry": "Au (∥ b)", "relative_intensity": 39, "raman_active": false, "kinetic_energy": "F 58%, Cr 40%", "motion": "stretches Cr–F"}, {"frequency_cm-1": 698, "symmetry": "Bg", "relative_intensity": null, "raman_active": true, "kinetic_energy": "F 67%, Cr 33%", "motion": "stretches Cr–F"}, {"frequency_cm-1": 1066, "symmetry": "Bu (⊥ b)", "relative_intensity": 62, "raman_active": false, "kinetic_energy": "O 75%, Cr 24%", "motion": "stretches Cr–O"}, {"frequency_cm-1": 1069, "symmetry": "Ag", "relative_intensity": null, "raman_active": true, "kinetic_energy": "O 72%, Cr 28%", "motion": "stretches Cr–O antisymmetrically"}, {"frequency_cm-1": 1072, "symmetry": "Bg", "relative_intensity": null, "raman_active": true, "kinetic_energy": "O 73%, Cr 27%", "motion": "stretches Cr–O"}, {"frequency_cm-1": 1074, "symmetry": "Au (∥ b)", "relative_intensity": 41, "raman_active": false, "kinetic_energy": "O 74%, Cr 26%", "motion": "stretches Cr–O"}, {"frequency_cm-1": 1080, "symmetry": "Bu (⊥ b)", "relative_intensity": 24, "raman_active": false, "kinetic_energy": "O 76%, Cr 24%", "motion": "stretches Cr–O"}, {"frequency_cm-1": 1085, "symmetry": "Au (∥ b)", "relative_intensity": 39, "raman_active": false, "kinetic_energy": "O 77%, Cr 23%", "motion": "stretches Cr–O"}, {"frequency_cm-1": 1088, "symmetry": "Bg", "relative_intensity": null, "raman_active": true, "kinetic_energy": "O 78%, Cr 22%", "motion": "stretches Cr–O"}, {"frequency_cm-1": 1091, "symmetry": "Ag", "relative_intensity": null, "raman_active": true, "kinetic_energy": "O 79%, Cr 21%", "motion": "stretches Cr–O symmetrically"}]}, "ground_state": {"method": "r²SCAN+rVV10", "program": "dft", "energy_above_hull_meV_per_atom": 115, "magnetic_order": "none"}, "notes_on_the_results": {"notes": ["The Born charges, as means over directions and each element's atoms, are 3.36 for Cr, −0.67 for O and −1.01 for F.", "The remaining notes are on the crystal's structure and ground state.", "Started from a learned potential's guess instead, DFT relaxes the crystal into another form, with space group P2_1/c and 13.88 Å³ per atom, which is 10 meV per atom lower, and which the energy above the hull doesn't count."]}, "run_times": {"this_property": ["r²SCAN+rVV10 finite-difference Γ-point phonons with their ground state (20 atoms, 64 k-points): 2.2 min on 16 vCPUs (AMD EPYC).", "r²SCAN DFPT permittivity and Born charges with their ground state (20 atoms, 64 k-points, 64-point k-mesh for the density and further k-points of its own for the field's response): 16 s on 16 vCPUs (AMD EPYC).", "Together these used 39 vCPU-minutes."]}}